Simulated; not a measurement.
{"formula": "Ag5Ga4Sn", "space_group": "C2/m", "property": "Bader charges", "method": {"name": "r²SCAN, with Bader's analysis of the density", "program": "our DFT code", "known_error": "In our tests on over 100 crystals, our DFT code's and VASP's mean charges of an element differed by 0.01 e in the median, and by about 0.3 e at most, in perchlorates, where our DFT code's match a calculation with all the electrons."}, "notes": ["A Bader charge is not an oxidation state: in a salt it's usually smaller, and in an alloy it also counts how the atoms share the space.", "Our own script averages the atoms' charges, and gives any maximum of the density on a bond between two like atoms of a non-metal or metalloid to those atoms.", "Electrons between the atoms, as in an electride, count as an atom's unless the density has a maximum there.", "The values leave out spin–orbit coupling.", "The remaining notes are on the crystal's structure and ground state.", "r²SCAN puts grey tin, the reference for Sn, about 0.1 eV per atom too far below white tin, the metal (against the real difference in Mehl et al., arXiv:2010.07168). So a metal's formation energy can be about 0.1 eV too high for each Sn atom, as our fit to measured intermetallics also finds, with a wide scatter. That changes its energy above the hull only where elemental Sn is a competing phase."], "structure": {"cell": {"a": 15.054, "b": 3.056, "c": 8.475, "beta": 110.71}, "sites": [["Ag", "2a", 0, 0, 0], ["Ag", "4i", 0.2148, 0, 0.1172], ["Ag", "4i", 0.3929, 0, 0.707], ["Ga", "4i", 0.2011, 0, 0.5955], ["Ga", "4i", 0.4027, 0, 0.1601], ["Sn", "2c", 0, 0, 0.5]], "relaxed_in": "r²SCAN", "starting_structure": "a calculated one from the Alexandria database"}, "values": {"mean_charges_e": {"Ag": -0.13, "Ga": 0.15, "Sn": 0.06}, "mean_basin_volumes_Å3": {"Ag": 18.2, "Ga": 17.0, "Sn": 23.0}}, "ground_state": {"method": "r²SCAN", "program": "our DFT code", "energy_above_hull_meV_per_atom": 97, "magnetic_order": "none"}, "run_times": {"this_property": ["Our DFT code, r²SCAN single point with Bader charges (10 atoms, 540 k-points): 18 s on 16 vCPUs (AMD EPYC)."]}}